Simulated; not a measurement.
{"formula": "Cs2PuBr5Cl", "space_group": "Cm", "property": "magnetic ground state among collinear orders", "method": {"name": "r²SCAN+U (U = 1 eV on Pu)", "program": "dft", "known_error": "Our tests don't give its error for the magnetic order of a compound of Np or Pu, and it can choose the wrong order, or give one to a crystal that really has none."}, "notes": ["The moments are spins alone, and a site's is that within a sphere whose radius is about 0.4 of its atom's shortest bond.", "A label such as Br1 counts that element's sites, in the structure's order.", "The values with spin–orbit coupling rest on a further run, with no atom moved and the spins started along c. All the others leave it out. A small change in an actinide's spin doesn't show that the coupling matters little.", "The moments on plutonium are the spins alone, without the orbital moment, which opposes the spin and is usually as large or larger. The real moments on plutonium, and their order, may be quite different, or they may vanish."], "caution": "Some of these results are doubtful; see the notes after them.", "structure": {"cell": {"a": 13.516, "b": 7.815, "c": 7.933, "beta": 125.1}, "sites": [["Cs", "2a", 0, 0, 0], ["Cs", "2a", 0.498, 0, 0.4881], ["Pu", "2a", 0.2472, 0, 0.7392], ["Br", "2a", 0.4969, 0, 0.9995], ["Br", "4b", 0.2468, 0.2464, 0.9888], ["Br", "4b", 0.2518, 0.2475, 0.4949], ["Cl", "2a", 0.0133, 0, 0.4918]], "relaxed_in": "r²SCAN+U (U = 1 eV on Pu)", "starting_structure": "a calculated one from the Alexandria database"}, "values": {"magnetic_order": "antiferromagnetic", "kind_of_order_is_decided_in_this_method": false, "net_moment_μB_per_formula_unit": 0.0, "site_moments_μB": {"Pu": [3.93, -3.93], "Br1": [0.04, -0.04], "Br3": [0.04, -0.04], "Br2": [0.04, -0.04]}, "with_spin_orbit": {"sizes_of_spin_moments_μB": {"Pu": 3.73}}, "without_it_on_the_same_k_points": {"sizes_of_spin_moments_μB": {"Pu": 3.93}}, "list_of_orders": [{"order": "the ground state's order (spins opposed in all of the Pu–Pu pairs at 7.81 Å and none at 7.89 Å)", "energy_meV_per_magnetic_atom": -0.4}, {"order": "spins opposed in half of the Pu–Pu pairs at 7.81 Å and half at 7.89 Å", "energy_meV_per_magnetic_atom": -0.3}, {"order": "spins opposed in all of the Pu–Pu pairs at 7.81 Å and all at 7.89 Å", "energy_meV_per_magnetic_atom": -0.3}, {"order": "parallel spins", "energy_meV_per_magnetic_atom": 0}]}, "ground_state": {"method": "r²SCAN+U", "program": "dft", "energy_above_hull_meV_per_atom": 2}, "notes_on_the_results": {"notes": ["By their coarse meshes of k-points, the list's energies can be several meV off.", "The crystal's relaxation began in space group I4mm with 9 atoms in the primitive cell, and didn't keep that symmetry.", "The magnetic order is undecided, since the lowest states are too close to rank with confidence. One of them has a net moment of 4.0 μB per formula unit, and the values are for another. Spins are opposed in 2/3 of the Pu–Pu pairs at 7.81 Å and in none at 7.89 Å. With its spins parallel, the net moment is 4.00 μB per formula unit, which counts the spin outside the spheres too. The spins lie 7.8 Å or more apart and hardly couple, so they would be paramagnetic at all but the lowest temperatures.", "This is the lowest state found from five collinear starts. The list's distances and energies, per Pu, are from rougher runs with fewer k-points, on the structure relaxed from parallel spins. With the full k-points, and relaxed only where that promised a gain, this state lies 0.4 meV per Pu below parallel spins. Relaxing this order promised next to no gain, so its structure is the one to which the parallel start relaxed. The gap depends on the order: in r²SCAN+U and on the same k-points, another state, with a net moment of 4.0 μB per formula unit, has a gap that is 0.08 eV narrower. In the rougher runs, an opposed order at +0.6 meV per Pu has a gap in r²SCAN+U that is 0.19 eV wider than parallel spins'. The list leaves out further states, from +0.6 up.", "The electrons with a U may settle in several states, and this is the lowest that a search found in this cell. The orbitals with a U have less symmetry than the starting structure, and the atoms were free to follow. An order of f orbitals can distort a crystal far more here than it really does. A run that starts from free atoms' orbitals, with high parallel spins, ends instead in another insulating state. That lies 26 meV per atom above the lowest state that a search of the orbitals finds, with both on a starting guess that a learned potential had relaxed and DFT hadn't."]}}